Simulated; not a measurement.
{"material": "amorphous SiO₂/largely crystalline HfO₂ with an oxide layer of Ac, at 3.6×10¹⁴ cations/cm²", "family": "thinner and thicker dipole layers between amorphous silica and largely crystalline hafnia", "design": {"dopant": "Ac", "codopant": null, "share": 50, "cations": 4}, "added_cations_1e14_per_cm2": {"Ac": 3.63}, "method": "Learned potentials made this structure. NEP89 quenched the two films, and PET-MAD relaxed them, and then, with every mass set to 25 u, melted the middle of the stack at 5000 K, held it at 3200 K for 4.5 ps, cooled it to 1400 K in 9 ps and then to 100 K, and relaxed it. r²SCAN at 500 eV (PAW, Γ point, dipole correction) then relaxed it for up to 12 steps, towards 0.12 eV/Å. Atoms tagged 0 stayed where the potentials put them, and those tagged 2 moved as one body. The undoped stacks' and crystalline oxides' values were calculated beforehand in the DFT code, with the same PAW files. A threshold shift is the vacuum step of a blank, which is the same stack with a layer of HfO₂, less this stack's. The blank's layer has as many cations as this one. What HSE06 adds to the blank is taken from a blank with eight. No cell was tested for whether bonds still join the silica to the hafnia.", "check_against_measurements": "At this dose the method failed its check. With La, Al and Y, mean shifts from the blank were 0.165 V off, where predicting no shift gives 0.166, though the three came out in the measured order. From the stack with no layer, which wasn't the check's zero, they were 0.05 V off. The measured values were interpolated or scaled from other doses, and the other elements and quantities are unchecked at this one. No measured shift was compared for Ac.", "limits": "There is no silicon channel, gate metal or fixed charge, and the layer was put at the interface by hand. The potentials have no explicit long-range electrostatics. PET-MAD's energies favour large dipoles more than r²SCAN's do, so it probably exaggerates differences between layers. The slab's free faces can set its gap. The melt's height is fixed by an assumed volume for each oxide, which the added thickness mostly repeats.", "note": "This is one small glass. Its step scatters from glass to glass by 0.6 to 1.2 V, depending on the layer, so only the mean of many is a prediction. A state's shares are as the DFT code divides it among the atoms, and another division would give other shares.", "zero_of_the_shifts": "The blank only adds HfO₂ to HfO₂, which should shift nothing, yet its vacuum step lies 0.21 ± 0.05 V from that of the stack with no layer, for an unknown cause. So the zero of these shifts is unsure by about that much, and those from the blank were mostly more negative than the measured ones.", "threshold_shift_of_all_cells_V": {"mean": -0.321, "standard_error": 0.074, "cells": 128, "mean_from_the_stack_with_no_layer": -0.108}, "r2SCAN": {"vacuum_step_hafnia_less_silica_eV": -0.545, "slab_gap_eV": 4.255, "highest_filled_state_shares": {"Si": 0.0, "O": 0.94, "Hf": 0.04, "Ac": 0.02}, "lowest_empty_state_shares": {"Si": 0.06, "O": 0.6, "Hf": 0.27, "Ac": 0.07}, "threshold_shift_V": -1.111, "largest_force_left_eV_per_angstrom": 0.063, "dopants": {"Ac": {"effective_coordination_number": 4.98, "oxygen_bond_angstrom": 2.495, "share_of_its_oxygens_on_Si": 0.63, "share_of_its_oxygens_on_Hf": 0.63}}, "Si_O_Si_bridges": 41, "oxygens_on_one_Si": 14, "O_O_bonds": 0}, "structure_from_the_learned_potentials": {"cell_angstrom": [10.5, 10.5, 28.0], "elements": "Si O O Si O O Si O O O O O O O O O O O Si Si O Si O O O O Si Si O O Si O O Si Si O Si O Si Si O O O O Si Si O O O O O O O Si Si O O O Si Si Si O O Si O O O Si O O O Si O O O O Hf O O O O Hf O O O O Hf O O O O O O Hf O Hf O O Hf O O O O Hf Hf Hf Hf Hf O Hf Hf Hf Hf O Hf Hf Hf O Hf O O O O Hf O Hf O O O O O O O O O O Hf O O Hf O Hf O O O O O Ac O O O Ac Ac Ac", "tags": "0010011010001101100100001001101110110010011110000110110111001001011101011112112111121122221212222122122211212111212211221112211122121222112221121111111111", "positions_angstrom": [[9.808, 4.388, 6.028], [6.827, 3.411, 7.822], [2.254, 5.042, 13.261], [0.954, 9.727, 6.475], [6.502, 7.398, 5.479], [2.557, 7.123, 11.561], [2.913, 4.458, 9.169], [2.878, 5.903, 8.384], [8.615, 7.618, 9.814], [0.759, 0.532, 5.49], [5.803, 4.938, 6.031], [9.678, 7.114, 7.483], [4.717, 5.716, 12.323], [5.222, 9.926, 10.554], [9.866, 4.404, 7.643], [2.976, 8.316, 9.155], [8.338, 2.143, 11.927], [4.779, 7.23, 7.316], [6.358, 0.833, 6.463], [8.299, 2.185, 10.327], [8.28, 4.0, 5.634], [10.03, 7.358, 5.92], [0.396, 3.266, 5.535], [7.738, 0.859, 7.362], [4.93, 6.858, 9.866], [0.888, 8.255, 5.794], [6.811, 3.658, 6.225], [10.023, 7.053, 10.603], [2.585, 9.778, 11.204], [4.859, 0.7, 7.179], [10.428, 4.248, 9.116], [9.724, 6.932, 12.136], [3.563, 0.141, 14.359], [3.263, 0.778, 7.614], [5.894, 3.505, 9.15], [3.061, 4.661, 10.765], [3.914, 7.117, 8.659], [10.159, 9.804, 7.497], [4.63, 1.05, 13.493], [6.037, 6.415, 6.674], [4.265, 3.652, 8.641], [2.767, 4.739, 16.273], [6.197, 4.691, 10.236], [1.472, 3.728, 8.998], [3.061, 5.665, 12.053], [0.844, 1.93, 6.34], [7.196, 6.24, 7.833], [6.655, 10.052, 5.482], [10.175, 5.834, 5.353], [4.019, 1.282, 11.953], [10.441, 5.66, 9.904], [2.39, 1.992, 6.903], [0.59, 8.233, 10.279], [3.839, 0.22, 10.692], [7.415, 8.677, 5.876], [8.083, 1.815, 14.667], [9.354, 3.302, 9.87], [3.332, 0.892, 9.257], [9.21, 0.554, 8.009], [8.287, 7.394, 8.251], [9.076, 1.697, 13.352], [6.299, 2.237, 5.618], [8.869, 8.301, 5.232], [2.178, 8.359, 10.581], [10.222, 1.77, 7.54], [6.677, 7.026, 11.736], [6.693, 2.272, 9.947], [5.68, 6.017, 10.997], [7.6, 8.695, 7.519], [8.855, 0.726, 9.636], [2.43, 9.941, 7.143], [2.781, 3.915, 17.665], [3.863, 2.741, 17.544], [9.469, 2.434, 18.159], [1.837, 8.125, 15.23], [6.188, 8.842, 22.757], [9.935, 4.306, 17.518], [2.668, 0.493, 19.038], [2.69, 8.845, 22.759], [0.472, 7.592, 17.621], [7.857, 0.012, 16.957], [6.405, 9.076, 17.526], [8.134, 4.915, 17.046], [4.434, 6.439, 20.754], [5.372, 5.653, 16.806], [6.124, 8.704, 15.57], [4.433, 2.442, 22.33], [9.686, 6.403, 22.715], [0.936, 9.164, 20.945], [2.686, 3.59, 22.768], [9.295, 8.976, 15.384], [6.184, 1.149, 22.701], [8.977, 0.064, 13.143], [2.687, 10.279, 21.225], [0.929, 1.194, 20.745], [6.188, 10.28, 21.228], [4.432, 1.189, 20.745], [2.929, 5.017, 18.864], [9.688, 10.283, 21.231], [9.688, 8.847, 22.763], [9.603, 5.347, 19.108], [4.437, 9.162, 20.939], [7.937, 1.193, 20.749], [4.438, 7.696, 22.335], [1.809, 6.716, 16.514], [7.895, 1.28, 18.614], [0.934, 2.441, 22.335], [3.692, 8.982, 15.485], [6.181, 3.59, 22.758], [9.9, 9.19, 17.262], [6.048, 7.166, 13.79], [7.757, 6.244, 18.647], [7.939, 7.696, 22.336], [4.202, 7.656, 14.173], [6.185, 5.03, 21.234], [2.685, 5.031, 21.241], [4.604, 6.292, 18.454], [6.192, 5.095, 19.182], [0.937, 7.698, 22.34], [9.684, 1.151, 22.706], [7.53, 8.492, 13.514], [7.139, 5.704, 14.451], [6.076, 0.288, 13.455], [9.686, 5.033, 21.242], [7.94, 6.442, 20.753], [4.548, 1.106, 18.526], [9.687, 10.442, 19.051], [6.26, 10.458, 19.124], [7.937, 3.916, 20.948], [7.941, 9.164, 20.943], [0.731, 0.195, 16.945], [2.687, 6.402, 22.711], [4.63, 10.194, 17.117], [2.682, 1.148, 22.696], [0.936, 3.917, 20.953], [6.19, 6.4, 22.706], [7.708, 10.181, 14.752], [8.217, 7.974, 17.709], [4.432, 3.913, 20.943], [7.935, 2.444, 22.335], [9.684, 3.592, 22.767], [0.833, 1.233, 18.564], [1.324, 3.166, 17.799], [0.932, 6.444, 20.757], [10.494, 2.396, 13.586], [6.353, 2.273, 17.974], [0.266, 5.294, 15.951], [7.331, 9.517, 11.346], [3.5, 7.592, 17.251], [6.024, 7.65, 18.832], [4.568, 2.522, 14.211], [2.089, 3.067, 14.414], [6.209, 3.748, 15.871], [9.362, 6.789, 14.39]]}, "structure_after_r2SCAN": {"cell_angstrom": [10.5, 10.5, 28.0], "elements": "Si O O Si O O Si O O O O O O O O O O O Si Si O Si O O O O Si Si O O Si O O Si Si O Si O Si Si O O O O Si Si O O O O O O O Si Si O O O Si Si Si O O Si O O O Si O O O Si O O O O Hf O O O O Hf O O O O Hf O O O O O O Hf O Hf O O Hf O O O O Hf Hf Hf Hf Hf O Hf Hf Hf Hf O Hf Hf Hf O Hf O O O O Hf O Hf O O O O O O O O O O Hf O O Hf O Hf O O O O O Ac O O O Ac Ac Ac", "tags": "0010011010001101100100001001101110110010011110000110110111001001011101011112112111121122221212222122122211212111212211221112211122121222112221121111111111", "positions_angstrom": [[9.808, 4.388, 6.028], [6.827, 3.411, 7.822], [2.209, 5.004, 13.234], [0.954, 9.727, 6.475], [6.502, 7.398, 5.479], [2.536, 7.098, 11.522], [2.9, 4.452, 9.156], [2.878, 5.903, 8.384], [8.608, 7.584, 9.808], [0.759, 0.532, 5.49], [5.803, 4.938, 6.031], [9.678, 7.114, 7.483], [4.679, 5.656, 12.285], [5.166, 9.867, 10.481], [9.866, 4.404, 7.643], [2.978, 8.315, 9.138], [8.249, 2.049, 11.914], [4.779, 7.23, 7.316], [6.358, 0.833, 6.463], [8.272, 2.147, 10.318], [8.28, 4.0, 5.634], [10.03, 7.358, 5.92], [0.396, 3.266, 5.535], [7.738, 0.859, 7.362], [4.927, 6.81, 9.848], [0.888, 8.255, 5.794], [6.811, 3.658, 6.225], [10.02, 7.023, 10.579], [2.521, 9.765, 11.162], [4.859, 0.7, 7.179], [10.42, 4.214, 9.118], [9.732, 6.912, 12.108], [3.468, -0.034, 14.298], [3.263, 0.778, 7.614], [5.884, 3.48, 9.147], [3.023, 4.639, 10.746], [3.914, 7.117, 8.659], [10.159, 9.804, 7.497], [4.554, 0.886, 13.472], [6.037, 6.415, 6.674], [4.265, 3.652, 8.641], [2.715, 4.535, 16.25], [6.205, 4.652, 10.233], [1.465, 3.701, 8.97], [3.022, 5.64, 12.039], [0.844, 1.93, 6.34], [7.196, 6.24, 7.833], [6.655, 10.052, 5.482], [10.175, 5.834, 5.353], [3.973, 1.208, 11.938], [10.44, 5.624, 9.896], [2.39, 1.992, 6.903], [0.576, 8.196, 10.209], [3.804, 0.177, 10.663], [7.415, 8.677, 5.876], [7.956, 1.695, 14.666], [9.341, 3.268, 9.879], [3.308, 0.9, 9.246], [9.21, 0.554, 8.009], [8.287, 7.394, 8.251], [8.961, 1.606, 13.359], [6.299, 2.237, 5.618], [8.869, 8.301, 5.232], [2.152, 8.335, 10.55], [10.222, 1.77, 7.54], [6.656, 6.97, 11.722], [6.672, 2.232, 9.914], [5.663, 5.971, 10.987], [7.6, 8.695, 7.519], [8.854, 0.705, 9.626], [2.43, 9.941, 7.143], [2.684, 3.681, 17.622], [3.749, 2.497, 17.493], [9.363, 2.188, 18.07], [1.719, 7.887, 15.183], [6.089, 8.588, 22.685], [9.832, 4.059, 17.437], [2.568, 0.245, 18.982], [2.591, 8.59, 22.687], [0.37, 7.372, 17.582], [7.753, -0.213, 16.912], [6.3, 8.839, 17.468], [8.059, 4.71, 16.953], [4.336, 6.185, 20.683], [5.334, 5.511, 16.765], [6.033, 8.517, 15.51], [4.334, 2.187, 22.259], [9.588, 6.149, 22.644], [0.838, 8.91, 20.874], [2.588, 3.336, 22.697], [9.25, 8.835, 15.348], [6.085, 0.894, 22.63], [8.912, -0.02, 13.144], [2.588, 10.025, 21.154], [0.83, 0.939, 20.674], [6.09, 10.025, 21.157], [4.334, 0.934, 20.673], [2.846, 4.769, 18.826], [9.589, 10.029, 21.16], [9.589, 8.592, 22.692], [9.492, 5.074, 19.038], [4.339, 8.908, 20.868], [7.838, 0.938, 20.678], [4.34, 7.441, 22.264], [1.72, 6.498, 16.488], [7.786, 1.058, 18.551], [0.835, 2.187, 22.264], [3.551, 8.796, 15.418], [6.083, 3.336, 22.687], [9.805, 8.964, 17.235], [5.994, 7.067, 13.782], [7.648, 5.996, 18.553], [7.841, 7.441, 22.264], [4.109, 7.529, 14.09], [6.086, 4.776, 21.163], [2.586, 4.776, 21.169], [4.506, 6.08, 18.392], [6.096, 4.856, 19.114], [0.838, 7.443, 22.269], [9.586, 0.896, 22.634], [7.513, 8.355, 13.516], [7.049, 5.564, 14.376], [5.992, 0.111, 13.425], [9.588, 4.779, 21.17], [7.841, 6.187, 20.682], [4.444, 0.87, 18.453], [9.588, 10.209, 18.992], [6.156, 10.213, 19.058], [7.839, 3.661, 20.877], [7.842, 8.91, 20.872], [0.667, -0.058, 16.911], [2.588, 6.148, 22.64], [4.521, 9.968, 17.048], [2.584, 0.894, 22.625], [0.837, 3.662, 20.882], [6.091, 6.145, 22.634], [7.654, 10.01, 14.743], [8.113, 7.739, 17.628], [4.333, 3.658, 20.872], [7.836, 2.19, 22.264], [9.585, 3.338, 22.696], [0.738, 1.004, 18.5], [1.226, 2.936, 17.748], [0.834, 6.19, 20.686], [10.35, 2.351, 13.589], [6.246, 2.025, 17.906], [0.211, 5.064, 15.911], [7.289, 9.465, 11.364], [3.403, 7.379, 17.201], [5.931, 7.425, 18.786], [4.507, 2.339, 14.213], [2.019, 2.957, 14.333], [6.135, 3.56, 15.775], [9.332, 6.614, 14.359]]}, "run_times": ["melt and quench of 2 cells with the learned potential PET-MAD, 64 runs (154 atoms): 1,925 to 4,629 s each on 4 vCPUs (AMD EPYC, Intel Xeon).", "r²SCAN relaxation, 128 runs (154 atoms): 229 to 1,231 s each on 16 vCPUs (AMD EPYC, Intel Xeon).", "HSE06 single point, 4 runs (154 atoms): 626 to 1,275 s each on 16 vCPUs (AMD EPYC)."]}